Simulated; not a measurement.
{"reaction": "BiH2Et → BiH2 + Et", "what": "Loss of Et from ethyldihydridobismuth as a radical, in the gas", "ligands": {"Et": "ethyl"}, "about": "Each species is calculated as one uncharged molecule in vacuum, in its lowest form found, whatever its form in a real solid, liquid or vapour. Molecules are chosen to fill series, and some have never been made.", "series": ["Loss of Et from MH2Et as a radical, in the gas", "Loss of X from BiH2X as a radical, in the gas", "Loss of Et from BiEtZ2 as a radical, in the gas"], "method": {"program": "The DFT code, in Gaussian basis sets, with all electrons and scalar relativity (X2C).", "structures": "Shapes, conformers and spins were searched with the learned potential OrbMol-v2. The lowest few of each spin were then relaxed in PBE0-D3(BJ), which also gave the harmonic vibrations. That used x2c-TZVPPall on C and H, and the energies' basis on other atoms.", "energies": "Single points on those structures, each with a search for lower electronic states, in x2c-TZVPPall (quadruple zeta from K on) with added diffuse functions, and with no counterpoise correction. Open shells are unrestricted, and so is a singlet where that lowers it. Each species has the spin that is lowest in ωB97M-V, which is the main method. ωB97M(2) is a double hybrid.", "CCSD(T)": "On restricted Hartree–Fock orbitals, in x2c-TZVPPall, plus MP2's change on going to x2c-QZVPPall with added diffuse functions. Hf to Hg instead have cc-pwCVTZ-PP and cc-pwCVQZ-PP, with core potentials. The valence is correlated, with any shells just under it, and the rest is frozen. It isn't extrapolated to a complete basis.", "thermal_terms": "An ideal gas at 1 bar, of rigid rotors with PBE0-D3(BJ)'s unscaled harmonic vibrations. The entropy of modes under about 100 cm⁻¹ is damped by Grimme's formula. Only one conformer counts, so entropies and free energies of floppy molecules are rough. All the methods share these terms, and the spin–orbit shift.", "charges_and_bond_orders": "Intrinsic charges and spin populations come from the DFT code's own form of intrinsic atomic orbitals, and bond orders are Wiberg–Mayer indices in similar orbitals.", "spin_orbit_coupling": "Its shift is that of self-consistent two-component PBE0, in a triple-zeta basis with spin–orbit core potentials on heavy atoms. A light degenerate radical has its first-order lowering instead, and a free F, Cl or Br atom has its hydride's shift plus that lowering (an atom's from the DFT code's built-in PBE atom)."}, "check_against_measurements": "This reaction counts as unchecked, as the check had too few cases like it. On 36 measured main-group bond enthalpies (nearly all to H, halogens or alkyls, and none of them to Ga or In), ωB97M-V is off by a mean of 10 kJ/mol (3.1%), and passes the marks that were set beforehand.", "check_of_the_search": "Of 139 random reactions that were searched again, with 2.5 times the effort and other random starts, 0 of 263 species and 2 of 32 saddles came out over 4 kJ/mol lower. The largest fall in a barrier was 41 kJ/mol (13%). The reaction enthalpies moved by a mean of 0.1 kJ/mol (0.04%). That leaves out 1 whose repeat hadn't ended.", "products_less_reactants": {"enthalpy_at_298_K_kJ_per_mol": {"ωB97M-V": 188.5, "PBE0-D3(BJ)": 186.6, "r²SCAN-D4": 170.1, "ωB97M(2)": 196.8, "CCSD(T)": 194.5}, "agreement": "The 5 values agree on its sign. They span 27 kJ/mol, or 14% of ωB97M-V's.", "its_parts_kJ_per_mol": {"ωB97M-V electronic energy": 211.0, "spin–orbit shift": -7.6, "PBE0-D3(BJ) zero-point energy": -20.8, "heating to 298 K": 5.8}, "PBE0-D3(BJ)_entropy_at_298_K_J_per_mol_K": 174, "ωB97M-V_Gibbs_energy_at_1_bar_kJ_per_mol": {"298 K": 137, "500 K": 101, "700 K": 67}, "D3(BJ)_dispersion's_part_of_PBE0's_value_kJ_per_mol": 8.9}, "the_broken_bond_in_PBE0-D3(BJ)": {"ligand": "Et", "distances_Å": {"Bi–C": 2.263}, "bond_order": 0.95, "relaxed_force_constant_N_per_m": 171, "ligand's_intrinsic_charge_e": -0.18, "ligand's_Bader_charge_e": -0.26, "electronic_energy_to_part_the_unrelaxed_fragments_kJ_per_mol": 237, "their_relaxation_afterwards_kJ_per_mol": {"the rest": 0, "the ligand": -28}}, "ceilings_on_the_rate": {"method": "A rough ceiling, as no path was searched: the equilibrium constant, times the rate at which the two products would rejoin if every collision of hard spheres 5 Å across did so, and at most kT/h. A barrier to rejoining, a change of spin or the need to line up makes the real rate lower, perhaps by powers of ten. It's the forward rate alone, in the high-pressure limit, so a small molecule at a reactor's pressure can be far slower, and a surface far faster. The rates aren't checked against measurements, and an error of 10 kJ/mol changes one 8-fold at 300 °C. The methods share their entropies, whose error can be tenfold too, and isn't in the spread.", "200 °C": {"log10_of_the_rate_per_s": {"ωB97M-V": -1.8, "PBE0-D3(BJ)": -1.6, "r²SCAN-D4": 0.2, "ωB97M(2)": -2.7, "CCSD(T)": -2.5}, "spread_across_methods_in_powers_of_ten": 2.9, "in_ωB97M-V": {"set_by": "the products' parting", "ΔH_kJ_per_mol": 188, "log10_of_the_prefactor_of_exp(−ΔH/RT)_per_s": 19.0}}, "300 °C": {"log10_of_the_rate_per_s": {"ωB97M-V": 1.8, "PBE0-D3(BJ)": 1.9, "r²SCAN-D4": 3.4, "ωB97M(2)": 1.0, "CCSD(T)": 1.2}, "spread_across_methods_in_powers_of_ten": 2.4, "in_ωB97M-V": {"set_by": "the products' parting", "ΔH_kJ_per_mol": 188, "log10_of_the_prefactor_of_exp(−ΔH/RT)_per_s": 18.9}}, "400 °C": {"log10_of_the_rate_per_s": {"ωB97M-V": 4.3, "PBE0-D3(BJ)": 4.4, "r²SCAN-D4": 5.7, "ωB97M(2)": 3.6, "CCSD(T)": 3.8}, "spread_across_methods_in_powers_of_ten": 2.1, "in_ωB97M-V": {"set_by": "the products' parting", "ΔH_kJ_per_mol": 187, "log10_of_the_prefactor_of_exp(−ΔH/RT)_per_s": 18.8}}}, "species": [{"species": "BiH2Et", "name": "ethyldihydridobismuth", "formula": "C2H7Bi", "spin": "singlet", "starts_relaxed": {"by the learned potential": 24, "by DFT, until clearly higher": 3}, "in_PBE0-D3(BJ)": {"bonds_to_the_centre": [{"ligand": "H", "count": 2, "distances_Å": {"Bi–H": 1.79}, "bond_order": 0.97, "relaxed_force_constant_N_per_m": 194, "ligand's_intrinsic_charge_e": -0.11}, {"ligand": "Et", "count": 1, "distances_Å": {"Bi–C": 2.263}, "bond_order": 0.95, "relaxed_force_constant_N_per_m": 171, "ligand's_intrinsic_charge_e": -0.18}], "angles_degrees": {"C–Bi–H": [92], "H–Bi–H": [90]}, "centre's_charge_e": {"intrinsic": 0.41, "Bader": 0.85}, "dipole_moment_D": 0.99, "highest_filled_level_eV": -6.94, "orbital_gap_eV": 6.41, "zero_point_energy_kJ_per_mol": 203.0, "entropy_at_298_K_J_per_mol_K": 324, "strongest_harmonic_infrared_bands_[cm⁻¹,km/mol]": [[592, 24], [767, 24], [1204, 28], [1811, 480], [3029, 46]], "atoms_Å": "Bi 0.000 0.000 0.000; H 0.158 -1.783 0.050; H -1.503 -0.149 -0.961; C -2.240 -1.003 2.064; C -1.149 0.040 1.949; H -1.836 -2.014 1.979; H -2.988 -0.886 1.277; H -2.757 -0.933 3.026; H -1.547 1.053 2.027; H -0.394 -0.075 2.729"}}, {"species": "BiH2", "name": "bismuth dihydride", "formula": "H2Bi", "spin": "doublet", "⟨S²⟩_in_ωB97M-V": 0.753, "starts_relaxed": {"by the learned potential": 8, "by DFT, until clearly higher": 3}, "in_PBE0-D3(BJ)": {"bonds_to_the_centre": [{"ligand": "H", "count": 2, "distances_Å": {"Bi–H": 1.788}, "bond_order": 0.99, "relaxed_force_constant_N_per_m": 197, "ligand's_intrinsic_charge_e": -0.09}], "angles_degrees": {"H–Bi–H": [90]}, "centre's_charge_e": {"intrinsic": 0.19, "Bader": 0.57}, "centre's_intrinsic_spin_population": 1.06, "dipole_moment_D": 0.89, "highest_filled_level_eV": -6.08, "orbital_gap_eV": 3.09, "zero_point_energy_kJ_per_mol": 26.5, "entropy_at_298_K_J_per_mol_K": 243, "strongest_harmonic_infrared_bands_[cm⁻¹,km/mol]": [[773, 23], [1827, 461]], "atoms_Å": "Bi 0.000 0.000 0.000; H -1.733 -0.134 -0.418; H 0.311 -1.560 -0.816"}}, {"species": "Et", "name": "ethyl radical", "formula": "C2H5", "smiles": "[CH2]C", "spin": "doublet", "⟨S²⟩_in_ωB97M-V": 0.753}], "run_times": ["search over shapes, conformers and spins, with the learned potential OrbMol-v2, 3 runs (3 to 10 atoms): 12 to 43 s each on 4 vCPUs (AMD EPYC, Intel Xeon).", "PBE0-D3(BJ) relaxations and vibrations, in the DFT code, 3 runs (3 to 10 atoms): 20 to 129 s each on 4 vCPUs (AMD EPYC).", "single points in four functionals, with PBE0's charges and bond orders, in the DFT code, 3 runs (3 to 10 atoms): 19 to 106 s each on 4 vCPUs (AMD EPYC).", "PBE0 single points without and with spin–orbit coupling, in the DFT code, 3 runs (3 to 10 atoms): 5 to 8 s each on 4 vCPUs (AMD EPYC).", "CCSD(T) in a triple-zeta basis, and MP2 in a quadruple-zeta one, in the DFT code (10 atoms): 29 s on 16 vCPUs (AMD EPYC).", "CCSD(T) in a triple-zeta basis, and MP2 in a quadruple-zeta one, in the DFT code, 2 runs (3 to 7 atoms): 8 to 9 s each on 4 vCPUs (AMD EPYC).", "PBE0-D3(BJ) single points of the two unrelaxed fragments, in the DFT code (3 atoms): 7 s on 4 vCPUs (AMD EPYC)."]}